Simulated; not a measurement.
{"formula": "Li5NbO5", "space_group": "C2/m", "property": "point defect", "of": {"defect": "Li vacancy", "site": ["Li", "2a", 0, 0, 0]}, "method": {"name": "HSE06 supercell at one k-point, with the atoms held where r²SCAN left them after a search in PBEsol, and corrected for its size", "program": "VASP 6.6.1, with our DFT code for the band gap and the permittivities, and pydefect 0.10.1 for the correction", "known_error": "This sort of defect wasn't checked systematically, but donors' levels deeper than 0.1 eV were 0.3 eV from measured ones on average, and anion vacancies' 0.5 eV; it binds localised holes less deeply than our study in r²SCAN, by up to 2 eV in the widest gaps."}, "notes": ["Only the nearest neighbours are listed, so longer bonds may be left out.", "In such a compound of Nb, HSE06's gap may be too wide as well as too narrow, and the levels' depths err with it.", "The remaining notes are on the crystal's structure and ground state.", "In a wide-gap oxide of Ti, V, Nb, Ta, Mo or W, the gap in r²SCAN is typically 0 to 15% below the measured edge of absorption, by our tests."], "caution": "Some of these results are doubtful; see the notes after them.", "values": {"host_band_gap_eV": 4.63, "stable_charges": null, "transition_levels": [{"charges": "+2/+1", "above_valence_band_eV": null, "below_conduction_band_eV": null}, {"charges": "+1/-1", "above_valence_band_eV": null, "below_conduction_band_eV": null}]}, "structure": {"cell": {"a": 9.673, "b": 4.01, "c": 5.788, "beta": 108.77}, "sites": [["Li", "2a", 0, 0, 0], ["Li", "4i", 0.2875, 0, 0.1555], ["Li", "4i", 0.3091, 0, 0.6384], ["Nb", "2c", 0, 0, 0.5], ["O", "2d", 0, 0.5, 0.5], ["O", "4i", 0.1462, 0, 0.3263], ["O", "4i", 0.1576, 0, 0.8179]], "relaxed_in": "r²SCAN", "starting_structure": "a calculated one from the Materials Project"}, "ground_state": {"method": "r²SCAN", "program": "our DFT code", "energy_above_hull_meV_per_atom": 10, "magnetic_order": "none"}, "notes_on_the_results": {"notes": ["Charges from +3 to −1 were calculated, in a supercell of 88 atoms whose images lie 9.7 Å apart. There, at one mean-value k-point, away from Γ, VASP relaxed 17 defect structures with PBEsol, and then, with r²SCAN, the best at each charge that the defect held. A relaxation stops, often at its first step in the second functional, once it is predicted to gain under 4 meV more in the first or 8 meV in the second, and that gain is counted. One that runs out of steps may have up to 50 meV left. The size correction (after Kumagai and Oba) uses a static permittivity taken as 13 to over 200 by axis. In our DFT code's perturbation theory with r²SCAN a polar vibration is too near zero in frequency to fix the permittivity, and that vibration is taken as real and very soft. Of three sites it is on the one that is lowest at a charge of −1, by 0.04 and 0.40 eV in PBEsol. Its other charges were started only there, and on another site its levels may differ.", "VASP then ran HSE06 on four of the defect's structures and on the perfect cell, with the atoms held. Those are the states that were stable in r²SCAN or might become so, and the hybrid hasn't tested any other charge. The valence-band top is the perfect cell's highest level, moved by r²SCAN's step from its k-point to the true top, and the gap of 4.6 eV is HSE06's by our DFT code.", "The study in r²SCAN has these doubts. The closed shell at a charge of +1 came out unstable beside a stable open one, from whose structure it wasn't started. So a lower form or spin of it may have been missed, and its energy and levels aren't settled. Whether the perfect crystal traps a hole as deeply isn't known. The hybrid ran only on its structures, so a level beside a charge of +1 isn't settled here either.", "As the Fermi level rises through the gap, the defect's charge seems to go from +2 to +1, then −1. (+2/+1) isn't settled, and came out 0.92 eV above the valence-band top and 3.70 eV below the conduction-band bottom. (+1/−1) isn't settled, and came out 0.94 eV above the valence-band top and 3.69 eV below the conduction-band bottom. It takes more than one electron at once, but there the charge 0 lies 0.10 eV higher, so near that a negative U isn't shown.", "Counting from the valence-band top, the study from r²SCAN's energies, in the same gap, has (+2/0) unsettled at 0.65 eV; (0/−1) at 1.32 eV. That study's energy at a charge of 0 isn't plain r²SCAN's, whose self-interaction tends to spread a carrier. The trapped hole's energy is taken from its orbital, as calculated in the same structure without that carrier. Not all of that study's levels are settled.", "At a charge of −1, its 4 nearest O (at first 1.96 to 2.11 Å away) move about 0.15 Å outwards. At a charge of +1, one O atom nearby moves 1.5 Å towards the site, and then has 1 O at 1.50 Å. At a charge of +2, with one unpaired electron and 90% of the atoms' spin on two O, one O atom nearby moves 1.8 Å towards the site, and then has 1 O at 1.36 Å.", "At a charge of +2, HSE06 leaves a force of 1.2 eV/Å, net of any in the perfect cell, on an atom, so that state might gain up to some tenths of an eV by relaxing. With self-interaction taken out, the study in r²SCAN traps a hole 1.32 eV from the valence-band top, at a charge of 0. Methods can differ by half an eV or more on such a carrier, even on one structure.", "The remaining notes are on the crystal's structure and ground state.", "Learned potentials relaxed some other structures of this formula and put them higher, and DFT didn't calculate them, so one may still be lower."]}, "run_times": {"this_property": ["Our DFT code, r²SCAN single point (11 atoms, 100 k-points): 3 s on 4 vCPUs (AMD EPYC 9R45).", "Our DFT code, HSE06 single point with band energies (11 atoms, 50 k-points, bands at 5 k-points): 28 s on 16 vCPUs (Intel Xeon).", "Our DFT code, r²SCAN single point with band energies (11 atoms, 240 k-points, bands at 4 k-points): 12 s on 4 vCPUs (Intel Xeon).", "Our DFT code, r²SCAN DFPT Γ-point phonons, permittivity and Born charges with their ground state (11 atoms, 100 k-points, further k-points of its own for the field's response): 17 s on 16 vCPUs (AMD EPYC).", "pydefect, finite-size charge corrections, 29 runs: 2 to 5 s each on 4 vCPUs (AMD EPYC), summing to 99 s.", "Its runs, timed or not, include those on the perfect crystal, and the semilocal search for the defect's structures."]}}